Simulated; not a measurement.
{"formula": "TiTaV2O6", "space_group": "P1", "property": "effective masses", "method": {"name": "r²SCAN+U without spin–orbit coupling or phonons, as the bare bands' conductivity masses, averaged over each edge's carriers at 300 K", "program": "The DFT code and BoltzTraP2 26.3.1"}, "notes": ["A carrier's mass is the harmonic mean over directions.", "The distance to the next band is the least at one k-point, among the states within 0.1 eV of the edge.", "Spin–orbit coupling on its heavy atoms can change the masses markedly.", "The moments are held in their order, which a real crystal may have lost at 300 K. Another order, even of nearly the same energy, can halve or double a heavy mass.", "These masses can depend strongly on the U, and with the same U two codes differed by a quarter in one of our tests. Real carriers in such a crystal may hop as small polarons, which are left out.", "The remaining notes are on the crystal's structure and ground state.", "In our tests on oxides, the gap in r²SCAN with a U missed measured ones by 0.5 eV on average, and was about as often too wide as too narrow.", "r²SCAN+U can choose the wrong magnetic order, or give one to a crystal that really has none.", "With a U, an order of the d orbitals can distort a crystal far more than it really does."], "caution": "Some of these results are doubtful; see the notes after them.", "values": {"electron_mass_mₑ": 4.0, "electron_masses_by_direction_mₑ": {"at 11° from [10−1]": 2.2, "at 10° from [1−10]": 4.6, "at 3° from [011]": 10}, "electron_density_of_states_mass_mₑ": 5.8, "effective_density_of_conduction_states_at_300_K_per_cm3": 3.5e+20, "distance_to_the_next_conduction_band_of_its_spin_eV": 0.05, "hole_mass_mₑ": 5.5, "hole_masses_by_direction_mₑ": {"at 18° from the normal to the bc plane": 2.9, "at 16° from b": 7.6, "at 10° from c": 14}, "hole_density_of_states_mass_mₑ": 7.2, "effective_density_of_valence_states_at_300_K_per_cm3": 4.8e+20, "distance_to_the_next_valence_band_of_its_spin_eV": 0.1}, "structure": {"cell": {"a": 5.17, "b": 5.182, "c": 5.594, "alpha": 89.44, "beta": 62.53, "gamma": 60.09}, "sites": [["Ti", "1a", 0, 0, 0], ["Ta", "1a", 0.9937, 0.4996, 0.4954], ["V", "1a", 0.3836, 0.3073, 0.9068], ["V", "1a", 0.388, 0.8087, 0.4067], ["O", "1a", 0.1645, 0.6049, 0.699], ["O", "1a", 0.171, 0.7216, 0.2022], ["O", "1a", 0.4913, 0.122, 0.2115], ["O", "1a", 0.5226, 0.8819, 0.6952], ["O", "1a", 0.8875, 0.3962, 0.2108], ["O", "1a", 0.8929, 0.2248, 0.7027]], "relaxed_in": "r²SCAN+U (U = 1.4 eV on Ti and 1 eV on V)", "starting_structure": "a calculated one from the Alexandria database"}, "ground_state": {"method": "r²SCAN+U", "program": "dft", "energy_above_hull_meV_per_atom": 22, "magnetic_order": "antiferromagnetic"}, "notes_on_the_results": {"notes": ["The magnetic cell is twice as large as the crystal's primitive cell. That folds the bands, so the next band can be the same one, brought from another wavevector.", "The remaining notes are on the crystal's structure and ground state.", "The crystal's relaxation began in space group R3 with 10 atoms in the primitive cell, and didn't keep that symmetry.", "The lowest calculated mixture of competing phases rests on the fitted energy of V, with which that metal's compounds are usually off by 0.1 eV for each of its atoms, and seldom by over 0.3. Alloys and other metal-rich compounds of V are left out in r²SCAN+U, and one of them might lower the mixture."], "on_the_method": {"known_error": "We have no test on magnets or on bands as narrow as its electrons' and holes', whose masses depend strongly on the functional and the U, and whose real carriers often hop as small polarons."}}, "run_times": {"this_property": ["r²SCAN+U single point with band energies, 5 runs (20 atoms, 192 k-points, spin-polarised): from 32 s (bands at 2 k-points) to 1.9 min (bands at 320 k-points) on 16 vCPUs (AMD EPYC), summing to 6.7 min.", "BoltzTraP2, band interpolation and Boltzmann transport (20 atoms, 18 bands, 387 irreducible k-points): 7 s on 4 vCPUs (AMD EPYC).", "Together these used 1.8 vCPU-hours."]}}